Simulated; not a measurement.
{"material": "amorphous Al₀.₉Si₀.₁O₁.₅₅ on monolayer WS₂", "family": "amorphous insulators on monolayer channels", "design": {"channel": "WS2", "host": "Al", "guest": "Si", "share": 0.1, "nitrogen": 0}, "what": "one periodic stack of amorphous Al₀.₉Si₀.₁O₁.₅₅ and monolayer WS₂, with two interfaces", "formula": "Al48W12H8O86S24Si5", "method": "A stack is periodic, with one perfect trigonal prismatic sheet of 12 formula units between the two faces of a film of the insulator. The film was melted and quenched alone by the learned potential PET-MAD, with every mass set to 25 u, and four hydrogens on each face, which extra anions balance (two H₂O in an oxide). Restraints kept it within 21 Å, the anions apart, and each hydrogen on an anion near its face. That potential, with D3's dispersion, laid the sheet on the film and set the stack's height. Then r²SCAN+rVV10 relaxed its atoms for up to about eight steps at Γ, and r²SCAN at one other k-point lined up the sheet and the film's middle by the potentials at their atoms. The insulator's edges are medians over 6 cells of the glass alone, which PET-MAD quenched and r²SCAN relaxed. They are from PBE0 with 1/ε∞ of exact exchange, in one snapshot of PET-MAD's zero-point and 300 K vibrations. The sheet is cut from the 2H crystal, as r²SCAN+rVV10 relaxes that. Its edges are the free sheet's in HSE06, each moved as spin–orbit coupling moves r²SCAN's. The code is our DFT code, but for the crystal, the spin–orbit shifts and the glass's ε∞, which are VASP's.", "check_against_measurements": {"summary": "This method failed its check, against 20 barriers for holes by photoemission on MoS₂ and WS₂ of one or more layers. A change of insulator was 1.31 eV off (root mean square), where 0.5 was allowed and predicting no change gives 1.28. The values were 1.0 eV off, and the worst, one each of TiO₂ and ZnO, 2.5 eV. Three changes of channel on silica were 0.95 eV off, against 0.57. Six conduction edges by internal photoemission were from 0.4 eV too low to 1.4 eV too high. These figures are from before hydrogen was tethered to the anions in the melt. The channel's gap, which the barrier for electrons subtracts, is unchecked, as are the density, the permittivity and the bonds.", "properties": {}}, "caveats": ["The barriers rest on the dipoles of the film's faces, which the potential and the assumed amount of hydrogen set, and the standard errors leave that out. The potential feels no long-range field, and nothing keeps a film unpolarised. So a stack's barriers are for the film's middle, between faces whose own can differ by 2 eV. An insulator that is grown on a sheet may meet it quite differently, and its screening of the sheet's gap isn't included.", "A stack has a gap if r²SCAN gives it over 0.3 eV at its one k-point. The others are averaged in, and the mean is unsound if they are the majority.", "By our own rule, a cell is partly crystallised if its cations' strongest Bragg peak is over half a perfect crystal's. Glassy ones have 0.15 to 0.4 of it, and some lie between.", "The hybrid's gaps of these glasses can miss those of real films by about 2 eV either way. Silica's is 9.9 eV against a measured 8.9 (Afanas'ev and Stesmans, 2000).", "The quick quench leaves defects in some films, such as molecules of water, or silicon with under four anions."], "against_photoemission": "This very pair wasn't compared. In the check's Al₂O₃ on monolayer WS₂, the barrier for holes is 0.32 eV above one group's measured value. This design may miss by another amount.", "this_stack": {"electron_barrier_ev": 2.057, "hole_barrier_ev": 3.355, "r2scan_gap_at_one_k_point_ev": 2.435}, "mean_of_all_stacks": {"electron_barrier_ev": 1.955, "hole_barrier_ev": 3.457, "percent_with_a_gap": 93.75}, "partly_crystallised": false, "strongest_bragg_peak_of_the_cations": 0.226, "closest_pair_across_without_hydrogen": {"atoms": "S–O", "angstrom": 2.99}, "hydrogens_on_no_anion": 0, "oxygens_with_two_or_more_hydrogens": 1, "silicons_with_under_four_anions": 0, "quench_ps": 14.4, "structure_from_learned_potential": {"lattice_angstrom": [[10.97, 0.0, 0.0], [-5.485, 9.5, 0.0], [0.0, 0.0, 24.56]], "sites_fractional": [["W", 0.1732, 0.6693, 0.0652], ["S", 0.8391, 0.3365, 0.0017], ["S", 0.8398, 0.3359, 0.1291], ["W", 0.3412, 0.0023, 0.0643], ["S", 0.0051, 0.6678, 0.0015], ["S", 0.007, 0.67, 0.1287], ["W", 0.1722, 0.1697, 0.0642], ["S", 0.8376, 0.8353, 0.0016], ["S", 0.8398, 0.8371, 0.1291], ["W", 0.339, 0.5023, 0.0652], ["S", 0.0054, 0.1693, 0.001], ["S", 0.0064, 0.1697, 0.1284], ["W", 0.5052, 0.8355, 0.0653], ["S", 0.1723, 0.5023, 0.0014], ["S", 0.1721, 0.5023, 0.1285], ["W", 0.5046, 0.3344, 0.0659], ["S", 0.1719, 0.0021, 0.0012], ["S", 0.1735, 0.0009, 0.1254], ["W", 0.6719, 0.67, 0.0661], ["S", 0.34, 0.3362, 0.0016], ["S", 0.3372, 0.3345, 0.1289], ["W", 0.8389, 0.0027, 0.0652], ["S", 0.5058, 0.6691, 0.0018], ["S", 0.5043, 0.6691, 0.1293], ["W", 0.6722, 0.1697, 0.0652], ["S", 0.3399, 0.836, 0.0012], ["S", 0.3389, 0.8361, 0.1287], ["W", 0.8398, 0.5022, 0.066], ["S", 0.5062, 0.1701, 0.0011], ["S", 0.5049, 0.1678, 0.1289], ["W", 0.0039, 0.8342, 0.0646], ["S", 0.6723, 0.5025, 0.0037], ["S", 0.6724, 0.5023, 0.1294], ["W", 0.0056, 0.3358, 0.0651], ["S", 0.6721, 0.0028, 0.0017], ["S", 0.672, 0.0031, 0.1288], ["Al", 0.7987, 0.5752, 0.4137], ["O", 0.7826, 0.7371, 0.6495], ["O", 0.6311, 0.1602, 0.4218], ["Al", 0.3466, 0.865, 0.734], ["Al", 0.2737, 0.049, 0.2823], ["O", 0.7322, 0.0927, 0.6411], ["O", 0.6539, 0.7144, 0.7445], ["O", 0.951, 0.8271, 0.5553], ["O", 0.9215, 0.2853, 0.5845], ["Al", 0.2493, 0.3369, 0.7084], ["O", 0.1452, 0.0813, 0.2351], ["O", 0.0886, 0.8852, 0.426], ["O", 0.39, 0.3559, 0.4815], ["Al", 0.7383, 0.286, 0.3681], ["O", 0.0309, 0.7071, 0.6339], ["Al", 0.118, 0.8491, 0.5837], ["Al", 0.8002, 0.9842, 0.445], ["O", 0.5526, 0.5339, 0.8327], ["O", 0.3238, 0.1769, 0.4004], ["Al", 0.4041, 0.6003, 0.3484], ["Al", 0.3079, 0.5992, 0.4782], ["O", 0.1368, 0.0904, 0.4956], ["O", 0.2676, 0.8143, 0.7972], ["O", 0.3639, 0.7161, 0.3049], ["Al", 0.1035, 0.6105, 0.6608], ["O", 0.8199, 0.8394, 0.4601], ["O", 0.6146, 0.8747, 0.4497], ["O", 0.8211, 0.1102, 0.4982], ["O", 0.6394, 0.5554, 0.441], ["O", 0.1877, 0.5323, 0.6245], ["O", 0.2216, 0.451, 0.5198], ["Al", 0.2265, 0.0467, 0.4493], ["Al", 0.5605, 0.8326, 0.5193], ["O", 0.7056, 0.8917, 0.5684], ["O", 0.1985, 0.4882, 0.3461], ["O", 0.4087, 0.4319, 0.3479], ["Al", 0.2306, 0.637, 0.8252], ["O", 0.9313, 0.0428, 0.6129], ["Al", 0.8509, 0.8291, 0.7176], ["O", 0.3761, 0.0101, 0.342], ["Al", 0.0028, 0.0182, 0.2824], ["Al", 0.73, 0.6975, 0.3156], ["O", 0.9775, 0.1891, 0.837], ["O", 0.2812, 0.0089, 0.8875], ["O", 0.2347, 0.4832, 0.8571], ["O", 0.7814, 0.4377, 0.6108], ["Al", 0.1658, 0.5963, 0.3051], ["Al", 0.6304, 0.923, 0.6694], ["O", 0.9295, 0.2863, 0.3832], ["Al", 0.5221, 0.384, 0.3123], ["O", 0.7443, 0.2088, 0.8459], ["Si", 0.3214, 0.1432, 0.8482], ["O", 0.396, 0.2387, 0.2698], ["O", 0.9715, 0.1537, 0.2923], ["Al", 0.5897, 0.8245, 0.7763], ["O", 0.002, 0.7564, 0.8403], ["Al", 0.5438, 0.5017, 0.5046], ["O", 0.6465, 0.5385, 0.2827], ["O", 0.5055, 0.2228, 0.6242], ["O", 0.1706, 0.3124, 0.4322], ["Al", 0.5907, 0.6206, 0.6797], ["Al", 0.0964, 0.4089, 0.404], ["O", 0.5369, 0.6568, 0.5093], ["O", 0.2674, 0.1973, 0.6852], ["Al", 0.3316, 0.8591, 0.3045], ["O", 0.8867, 0.6834, 0.7336], ["O", 0.1486, 0.7372, 0.3336], ["O", 0.9443, 0.4872, 0.6919], ["O", 0.0236, 0.9653, 0.7085], ["O", 0.9117, 0.6454, 0.4703], ["Al", 0.3608, 0.9124, 0.5215], ["O", 0.1549, 0.8003, 0.518], ["O", 0.1687, 0.2666, 0.5806], ["O", 0.2707, 0.2502, 0.872], ["O", 0.5749, 0.2897, 0.3538], ["O", 0.6036, 0.7104, 0.3557], ["Al", 0.3496, 0.0645, 0.6331], ["O", 0.8652, 0.7107, 0.3604], ["Al", 0.8525, 0.5942, 0.6676], ["O", 0.79, 0.4368, 0.7882], ["O", 0.3712, 0.0244, 0.4651], ["O", 0.2662, 0.7048, 0.6961], ["O", 0.2128, 0.7159, 0.8869], ["O", 0.7196, 0.9661, 0.8131], ["Al", 0.6703, 0.1392, 0.4877], ["Al", 0.8122, 0.087, 0.5739], ["Al", 0.9644, 0.8283, 0.4821], ["O", 0.0754, 0.5311, 0.2458], ["Al", 0.6655, 0.3098, 0.8359], ["Al", 0.1563, 0.2964, 0.8414], ["O", 0.6418, 0.4855, 0.6728], ["O", 0.5308, 0.7424, 0.6481], ["Al", 0.6051, 0.7076, 0.4318], ["Al", 0.1969, 0.0428, 0.7278], ["Si", 0.8196, 0.1345, 0.8156], ["O", 0.5768, 0.4639, 0.5692], ["Al", 0.3506, 0.6282, 0.6586], ["O", 0.1393, 0.5637, 0.4464], ["O", 0.0025, 0.5136, 0.546], ["O", 0.1069, 0.9713, 0.3221], ["O", 0.5562, 0.0011, 0.531], ["O", 0.8571, 0.2162, 0.7507], ["Al", 0.4634, 0.1307, 0.3954], ["O", 0.2617, 0.3668, 0.7777], ["Si", 0.8692, 0.1528, 0.3397], ["Al", 0.0555, 0.6282, 0.4893], ["O", 0.2212, 0.0643, 0.7958], ["Al", 0.3374, 0.3422, 0.4098], ["O", 0.84, 0.8488, 0.2694], ["Al", 0.0533, 0.8161, 0.3594], ["O", 0.0707, 0.2518, 0.682], ["Al", 0.1154, 0.1353, 0.6318], ["Al", 0.2093, 0.2755, 0.5056], ["O", 0.3221, 0.9191, 0.5931], ["Al", 0.8853, 0.1343, 0.6875], ["O", 0.1769, 0.0219, 0.6106], ["O", 0.4859, 0.2236, 0.8304], ["Al", 0.9144, 0.4008, 0.7553], ["Al", 0.8371, 0.8583, 0.5931], ["O", 0.8438, 0.0216, 0.3778], ["O", 0.8388, 0.4568, 0.3892], ["O", 0.0551, 0.544, 0.7915], ["O", 0.5247, 0.9061, 0.7278], ["Al", 0.3882, 0.5143, 0.8189], ["O", 0.3911, 0.5022, 0.6847], ["O", 0.315, 0.9879, 0.7012], ["O", 0.4188, 0.6839, 0.7998], ["O", 0.6947, 0.45, 0.8843], ["O", 0.3694, 0.7542, 0.5156], ["O", 0.7841, 0.9528, 0.707], ["Si", 0.8525, 0.3834, 0.5633], ["Si", 0.6078, 0.3863, 0.6168], ["Al", 0.1812, 0.8501, 0.8538], ["O", 0.295, 0.9242, 0.2462], ["Al", 0.9323, 0.6241, 0.7942], ["O", 0.7382, 0.1673, 0.3185], ["O", 0.4052, 0.6034, 0.4212], ["O", 0.73, 0.3005, 0.5214], ["Al", 0.1134, 0.3952, 0.5764], ["H", 0.0429, 0.5867, 0.2275], ["H", 0.1418, 0.0512, 0.1978], ["H", 0.8056, 0.8354, 0.2323], ["H", 0.3471, 0.2647, 0.2437], ["H", 0.618, 0.5961, 0.8051], ["H", 0.1807, 0.6667, 0.9209], ["H", 0.6331, 0.489, 0.8687], ["H", 0.6867, 0.4478, 0.924]]}, "structure_after_r2scan": {"lattice_angstrom": [[10.97, 0.0, 0.0], [-5.485, 9.5, 0.0], [0.0, 0.0, 24.56]], "sites_fractional": [["W", 0.1739, 0.6173, 0.0687], ["S", 0.8392, 0.2837, 0.0043], ["S", 0.8405, 0.2834, 0.1328], ["W", 0.3409, 0.9501, 0.0681], ["S", 0.0064, 0.6159, 0.0045], ["S", 0.0071, 0.6178, 0.1322], ["W", 0.1723, 0.1165, 0.0672], ["S", 0.8383, 0.7826, 0.0041], ["S", 0.8401, 0.785, 0.1321], ["W", 0.3397, 0.4502, 0.0683], ["S", 0.0061, 0.1175, 0.0034], ["S", 0.0055, 0.1172, 0.1311], ["W", 0.5064, 0.7833, 0.0687], ["S", 0.1737, 0.4508, 0.0043], ["S", 0.173, 0.45, 0.1323], ["W", 0.5052, 0.2818, 0.069], ["S", 0.1725, 0.9486, 0.004], ["S", 0.1729, 0.9484, 0.1301], ["W", 0.6725, 0.6175, 0.0691], ["S", 0.3407, 0.2837, 0.0043], ["S", 0.3379, 0.2823, 0.132], ["W", 0.8395, 0.9507, 0.0676], ["S", 0.5066, 0.6169, 0.0045], ["S", 0.5055, 0.6165, 0.1328], ["W", 0.6731, 0.1175, 0.0686], ["S", 0.3413, 0.7837, 0.0048], ["S", 0.3402, 0.7839, 0.1328], ["W", 0.8407, 0.4497, 0.069], ["S", 0.5068, 0.1173, 0.0043], ["S", 0.5058, 0.1157, 0.1329], ["W", 0.0053, 0.7826, 0.0678], ["S", 0.6727, 0.4496, 0.0068], ["S", 0.6729, 0.4497, 0.1329], ["W", 0.0063, 0.2841, 0.0679], ["S", 0.6722, 0.9506, 0.0044], ["S", 0.6737, 0.9506, 0.1323], ["Al", 0.8, 0.584, 0.4125], ["O", 0.7837, 0.753, 0.6487], ["O", 0.6334, 0.1699, 0.4198], ["Al", 0.3462, 0.8807, 0.7328], ["Al", 0.2777, 0.0588, 0.2824], ["O", 0.7319, 0.1065, 0.6395], ["O", 0.6525, 0.7311, 0.7435], ["O", 0.9514, 0.8393, 0.5533], ["O", 0.9216, 0.2972, 0.5832], ["Al", 0.2467, 0.3524, 0.7074], ["O", 0.1467, 0.0824, 0.2323], ["O", 0.0896, 0.8961, 0.4255], ["O", 0.3924, 0.3672, 0.481], ["Al", 0.7398, 0.296, 0.3661], ["O", 0.0312, 0.7224, 0.6327], ["Al", 0.1195, 0.864, 0.5823], ["Al", 0.8011, 0.9962, 0.443], ["O", 0.5482, 0.552, 0.8331], ["O", 0.3249, 0.1864, 0.3995], ["Al", 0.405, 0.6099, 0.3479], ["Al", 0.3114, 0.6118, 0.4778], ["O", 0.1414, 0.1036, 0.4956], ["O", 0.2663, 0.833, 0.7961], ["O", 0.3629, 0.7228, 0.3032], ["Al", 0.1029, 0.625, 0.6595], ["O", 0.8193, 0.85, 0.4578], ["O", 0.6161, 0.887, 0.4483], ["O", 0.8228, 0.1218, 0.4967], ["O", 0.6419, 0.5662, 0.4399], ["O", 0.1867, 0.544, 0.6247], ["O", 0.2262, 0.465, 0.52], ["Al", 0.2278, 0.0575, 0.449], ["Al", 0.5629, 0.8456, 0.5181], ["O", 0.7064, 0.9038, 0.5668], ["O", 0.2012, 0.4982, 0.347], ["O", 0.4108, 0.4421, 0.3479], ["Al", 0.228, 0.6565, 0.825], ["O", 0.9312, 0.0548, 0.6108], ["Al", 0.8515, 0.8471, 0.7162], ["O", 0.3779, 0.0182, 0.3415], ["Al", 0.0072, 0.0279, 0.281], ["Al", 0.7325, 0.7089, 0.3152], ["O", 0.973, 0.2083, 0.8369], ["O", 0.2801, 0.0299, 0.8865], ["O", 0.2312, 0.5025, 0.8565], ["O", 0.7821, 0.4501, 0.6092], ["Al", 0.1653, 0.6036, 0.3055], ["Al", 0.6299, 0.938, 0.6686], ["O", 0.9318, 0.2952, 0.3832], ["Al", 0.5234, 0.3946, 0.3116], ["O", 0.7389, 0.2271, 0.8448], ["Si", 0.3187, 0.1628, 0.8469], ["O", 0.3959, 0.2482, 0.2699], ["O", 0.9805, 0.1664, 0.2916], ["Al", 0.5884, 0.8409, 0.7757], ["O", 0.0008, 0.7762, 0.8394], ["Al", 0.5459, 0.5141, 0.5034], ["O", 0.6492, 0.5492, 0.2821], ["O", 0.5061, 0.2379, 0.6235], ["O", 0.1726, 0.3233, 0.4325], ["Al", 0.5906, 0.6354, 0.6791], ["Al", 0.0979, 0.4188, 0.4044], ["O", 0.5391, 0.6694, 0.5076], ["O", 0.2667, 0.214, 0.6845], ["Al", 0.3328, 0.8672, 0.3035], ["O", 0.8873, 0.7023, 0.7327], ["O", 0.1498, 0.7464, 0.3332], ["O", 0.9432, 0.5044, 0.6912], ["O", 0.0247, 0.9823, 0.7064], ["O", 0.9133, 0.6554, 0.4691], ["Al", 0.3632, 0.9252, 0.5209], ["O", 0.1574, 0.8126, 0.5173], ["O", 0.1681, 0.2788, 0.5803], ["O", 0.2677, 0.2699, 0.8702], ["O", 0.5758, 0.2989, 0.3524], ["O", 0.6051, 0.721, 0.3548], ["Al", 0.3503, 0.0791, 0.6319], ["O", 0.867, 0.721, 0.36], ["Al", 0.854, 0.6125, 0.6671], ["O", 0.7886, 0.4566, 0.7873], ["O", 0.3735, 0.0356, 0.464], ["O", 0.2662, 0.721, 0.6947], ["O", 0.2071, 0.7358, 0.8862], ["O", 0.716, 0.9838, 0.8126], ["Al", 0.6727, 0.1516, 0.4861], ["Al", 0.8127, 0.099, 0.5726], ["Al", 0.9624, 0.8373, 0.4803], ["O", 0.0681, 0.5279, 0.2484], ["Al", 0.6623, 0.33, 0.834], ["Al", 0.152, 0.3158, 0.8405], ["O", 0.6445, 0.5015, 0.6719], ["O", 0.531, 0.7576, 0.6473], ["Al", 0.6079, 0.72, 0.4307], ["Al", 0.1975, 0.0595, 0.7266], ["Si", 0.8149, 0.1523, 0.8151], ["O", 0.5792, 0.4801, 0.5686], ["Al", 0.3507, 0.643, 0.6579], ["O", 0.1411, 0.5743, 0.4464], ["O", 0.0047, 0.526, 0.5453], ["O", 0.1106, 0.9823, 0.3219], ["O", 0.5589, 0.0145, 0.5298], ["O", 0.8534, 0.2336, 0.7501], ["Al", 0.4646, 0.1401, 0.3945], ["O", 0.2566, 0.3857, 0.7766], ["Si", 0.875, 0.1658, 0.3378], ["Al", 0.0586, 0.6411, 0.4887], ["O", 0.2181, 0.0803, 0.7949], ["Al", 0.3378, 0.3509, 0.4094], ["O", 0.8439, 0.8586, 0.2688], ["Al", 0.055, 0.8264, 0.3589], ["O", 0.0675, 0.2654, 0.6814], ["Al", 0.1131, 0.1469, 0.6317], ["Al", 0.2118, 0.2879, 0.506], ["O", 0.3243, 0.9343, 0.592], ["Al", 0.8827, 0.152, 0.6873], ["O", 0.1771, 0.0354, 0.6101], ["O", 0.4827, 0.244, 0.8282], ["Al", 0.9122, 0.4188, 0.7548], ["Al", 0.8384, 0.8715, 0.5914], ["O", 0.8431, 0.0313, 0.3754], ["O", 0.8408, 0.4673, 0.3866], ["O", 0.0532, 0.5626, 0.7909], ["O", 0.5243, 0.9224, 0.7267], ["Al", 0.3841, 0.5323, 0.8183], ["O", 0.3914, 0.517, 0.6839], ["O", 0.3158, 0.0048, 0.7003], ["O", 0.4164, 0.7026, 0.7994], ["O", 0.6902, 0.4676, 0.8834], ["O", 0.3722, 0.767, 0.515], ["O", 0.7846, 0.9703, 0.7063], ["Si", 0.8533, 0.3958, 0.562], ["Si", 0.6098, 0.4014, 0.6161], ["Al", 0.1803, 0.8721, 0.8519], ["O", 0.298, 0.9343, 0.2456], ["Al", 0.9317, 0.6435, 0.7935], ["O", 0.7471, 0.1843, 0.3152], ["O", 0.4077, 0.6168, 0.4205], ["O", 0.7324, 0.3139, 0.5191], ["Al", 0.1143, 0.4085, 0.5756], ["H", 0.984, 0.532, 0.2419], ["H", 0.1405, 0.0295, 0.1998], ["H", 0.82, 0.8334, 0.2309], ["H", 0.3501, 0.2718, 0.2415], ["H", 0.6144, 0.6125, 0.8054], ["H", 0.1578, 0.6818, 0.9177], ["H", 0.6268, 0.5061, 0.8691], ["H", 0.6817, 0.4573, 0.9231]]}, "definitions": "The barrier for holes is the channel's valence edge less the insulator's, and that for electrons is the insulator's conduction edge less the channel's. By our own rule, the glass's valence edge passes over one filled level for every 20 anions, which in oxides usually puts it 0.2 to 0.7 eV under the highest, and with nitrogen can put it further. Its conduction edge passes over up to as many empty levels that are spread over fewer than ten atoms.", "run_times": ["r²SCAN and HSE06 on the channel in our DFT code, 2 runs (3 to 12 atoms): 22 to 28 s each on 16 vCPUs (AMD EPYC, Intel Xeon).", "melt, quench and vibrations of the glass with PET-MAD, 6 runs (125 atoms): 2,697 to 4,099 s each on 4 vCPUs (AMD EPYC).", "r²SCAN relaxation of the glass in our DFT code, 6 runs (125 atoms): 99 to 333 s each on 16 vCPUs (AMD EPYC, Intel Xeon).", "levels of the glass in our DFT code, once with HSE06 and twice with dielectric-dependent PBE0, 6 runs (125 atoms): 133 to 356 s each on 16 vCPUs (AMD EPYC, Intel Xeon).", "melt and quench of the film with PET-MAD, 16 runs (147 atoms): 881 to 2,013 s each on 4 vCPUs (Intel Xeon).", "relaxation of the sheet on the film with PET-MAD and D3, 16 runs (183 atoms): 630 to 2,398 s each on 4 vCPUs (AMD EPYC).", "r²SCAN+rVV10 relaxation of the stack in our DFT code, 16 runs (183 atoms): 53 to 1,229 s each on 16 vCPUs (AMD EPYC, Intel Xeon)."]}